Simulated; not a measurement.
{"formula": "C22H22N6O4", "space_group": "P-1", "property": "effective masses", "method": {"name": "r²SCAN+rVV10 without spin–orbit coupling or phonons, as the bare bands' conductivity masses, averaged over each edge's carriers at 300 K", "program": "The DFT code and BoltzTraP2 26.3.1"}, "notes": ["A carrier's mass is the harmonic mean over directions.", "The distance to the next band is the least at one k-point, among the states within 0.1 eV of the edge.", "A density-of-states mass gives the effective density of states at 300 K, and can lie under the conductivity mass where a band isn't parabolic.", "Values are capped at 50 mₑ. A heavier mass is only rough, and the interpolation's noise can make it far too light.", "Coordinates of k are in the reciprocal axes of the conventional cell.", "The remaining notes are on the crystal's structure and ground state.", "In a crystal of molecules, the gap in r²SCAN+rVV10 was typically 35 to 45% narrower than by G₀W₀ in our tests."], "values": {"electron_mass_mₑ": 8.0, "electron_masses_by_direction_mₑ": {"at 8° from the normal to the bc plane": 5.3, "at 15° from [01−1]": 7.7, "at 7° from [011]": 18}, "electron_density_of_states_mass_mₑ": 7.3, "effective_density_of_conduction_states_at_300_K_per_cm3": 5e+20, "conduction_bottom_at": "zone-boundary point k = (0.5, 0, 0)", "distance_to_the_next_conduction_band_eV": 0.01, "hole_mass_mₑ": 17, "hole_masses_by_direction_mₑ": {"at 3° from a": 6.8, "at 6° from [01−1]": 33, "at 16° from [011]": "over 50"}, "hole_density_of_states_mass_mₑ": 12, "effective_density_of_valence_states_at_300_K_per_cm3": 1.1e+21, "valence_top_at": "near k = (0.4, 0.13, 0.07)", "distance_to_the_next_valence_band_eV": 0.87}, "structure": {"cell": {"a": 4.73, "b": 9.088, "c": 11.92, "alpha": 69.67, "beta": 89.08, "gamma": 84.44}, "sites": [["C", "2i", 0.0165, 0.3882, 0.2172], ["C", "2i", 0.021, 0.0842, 0.961], ["C", "2i", 0.0806, 0.1243, 0.356], ["C", "2i", 0.0916, 0.547, 0.4557], ["C", "2i", 0.1146, 0.9155, 0.7111], ["C", "2i", 0.1451, 0.2799, 0.3214], ["C", "2i", 0.1736, 0.6622, 0.846], ["C", "2i", 0.2502, 0.1579, 0.0031], ["C", "2i", 0.2957, 0.7422, 0.3368], ["C", "2i", 0.3483, 0.325, 0.3969], ["C", "2i", 0.4168, 0.611, 0.3166], ["H", "2i", 0.0559, 0.5114, 0.1853], ["H", "2i", 0.0729, 0.0921, 0.8695], ["H", "2i", 0.1747, 0.8375, 0.0481], ["H", "2i", 0.1774, 0.035, 0.4356], ["H", "2i", 0.1721, 0.0357, 0.6844], ["H", "2i", 0.2788, 0.5806, 0.927], ["H", "2i", 0.3411, 0.2465, 0.4894], ["H", "2i", 0.3386, 0.8628, 0.2914], ["H", "2i", 0.4247, 0.4037, 0.7457], ["H", "2i", 0.4347, 0.6862, 0.6341], ["H", "2i", 0.5288, 0.1272, 0.1295], ["O", "2i", 0.3092, 0.2919, 0.9481], ["O", "2i", 0.38, 0.067, 0.1039], ["N", "2i", 0.0955, 0.7023, 0.4233], ["N", "2i", 0.2408, 0.8108, 0.8101], ["N", "2i", 0.2881, 0.4864, 0.3929]], "relaxed_in": "r²SCAN+rVV10", "starting_structure": "a measured one from the Crystallography Open Database"}, "ground_state": {"method": "r²SCAN+rVV10", "program": "dft", "energy_above_hull_meV_per_atom": 195, "magnetic_order": "none"}, "notes_on_the_results": {"notes": ["The valence band comes within 0.02 eV of its top at the zone-boundary point k = (0.5, 0, 0) too.", "Holes, whose edge lies at a point near k = (0.4, 0.13, 0.07): 6.81 mₑ at 3° from a, 33.4 at 6° from [01−1] and 330 at 16° from [011], with a harmonic mean of 16.7. Their band comes within 0.02 eV of that edge at the zone-boundary point k = (0.5, 0, 0), where the gap counts as direct. Their density-of-states mass, with all bands and valleys, is 12.1 mₑ. At the edge's own wavevector, the next band lies 1.00 eV lower. Among the states within 0.1 eV of the edge, that vertical distance falls to about 0.87 eV.", "The remaining notes are on the crystal's structure and ground state.", "Its volume ends 7% smaller than in the measured structure from which it began. The calculation leaves out thermal and zero-point expansion."], "on_the_method": {"known_error": "We have no test on crystals of molecules or on bands as narrow as its electrons' and holes', whose masses depend strongly on the functional, and whose real carriers often hop as small polarons."}}, "run_times": {"this_property": ["r²SCAN+rVV10 single point with band energies, 5 runs (54 atoms, 24 k-points): from 11 s (bands at 1 k-point) to 65 s (bands at 320 k-points) on 16 vCPUs (Intel Xeon), summing to 3.0 min.", "BoltzTraP2, band interpolation and Boltzmann transport (54 atoms, 5 bands, 330 irreducible k-points): 2 s on 4 vCPUs (AMD EPYC).", "Together these used 48 vCPU-minutes."]}}